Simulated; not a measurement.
{"formula": "RuCuSn4", "space_group": "I4/mcm", "property": "relaxed structure and formation energy", "method": {"name": "r²SCAN", "program": "dft", "known_error": "On alloys and other crystals with few anions or none in our tests, it missed measured formation enthalpies by 0.05 eV per atom and volumes by 1.5% on average. Its competing phases and elements may have used any of our builds. Put on one zero, their energies agreed within 0.13 meV per atom in nine of ten, but about one magnetic run in fifty ended in another state."}, "notes": ["A learned potential took the relaxation's first steps, and DFT finished it. No distortion of lower symmetry was looked for, except any that an order of spins or orbitals brings, so the crystal may be unstable against one.", "The values with spin–orbit coupling rest on a further run, with no atom moved. All the others leave it out.", "The hull is built from a list of measured and predicted phases of these elements, in the same method. Most of those were relaxed by a learned potential and then loosely by DFT, which in a few left the potential's cell as it was.", "In our tests the cohesive energies of 22 transition metals missed by 0.4 eV per atom on average, and a compound carries its elements' errors in proportion.", "The states at the Fermi level are averaged over about 0.1 eV.", "The formation energy is relative to hcp Ru, fcc Cu and grey Sn.", "Our list of phases has no other structure of this formula, so none was compared.", "r²SCAN puts grey tin, the reference for Sn, about 0.1 eV per atom too far below white tin, the metal (against the real difference in Mehl et al., arXiv:2010.07168). So a metal's formation energy can be about 0.1 eV too high for each Sn atom, as our fit to measured intermetallics also finds, with a wide scatter. That changes its energy above the hull only where elemental Sn is a competing phase."], "values": {"formation_energy_eV_per_atom": -0.042, "energy_above_hull_meV_per_atom": 50, "cohesive_energy_eV_per_atom": 3.91, "band_gap_eV": 0.0, "states_at_fermi_level_per_eV_per_atom": 0.44, "unenhanced_sommerfeld_coefficient_mJ_per_K2_per_mol_of_atoms": 1.04, "density_g_per_cm3": 8.78, "volume_Å3_per_atom": 20.16, "magnetic_order": "none", "formation_energy_with_spin_orbit_eV_per_atom": -0.039, "band_gap_with_spin_orbit_eV": 0.0, "states_at_fermi_level_with_spin_orbit_per_eV_per_atom": 0.43, "dimensions_of_bonding": 3, "is_polar": false, "nearest_neighbours_Å": {"Ru–Cu": 2.76, "Ru–Sn": 2.79}, "neighbours": {"Ru": "2 Cu at 2.76 Å and 8 Sn at 2.79 Å", "Cu": "2 Ru at 2.76 Å and 8 Sn at 2.90 Å", "Sn": "2 Ru at 2.79 Å, 2 Cu at 2.90 Å and 9 Sn at 2.97 to 3.52 Å"}, "lowest_mixture_of_other_formulas": [{"formula": "Ru3Sn7", "space_group": "Im-3m", "share_of_atoms": 0.556, "formation_energy_eV_per_atom": -0.166, "structure_is_from": "the Materials Project"}, {"formula": "Sn", "share_of_atoms": 0.278}, {"formula": "Cu", "share_of_atoms": 0.167}], "energy_above_that_mixture_meV_per_atom": 50}, "structure": {"cell": {"a": 6.614, "c": 11.057}, "sites": [["Ru", "4a", 0, 0, 0.25], ["Cu", "4c", 0, 0, 0], ["Sn", "16l", 0.1589, 0.6589, 0.1351]], "relaxed_in": "r²SCAN", "before_relaxation": {"source": "a calculated one from the Alexandria database", "space_group": "I4/mcm", "cell": {"a": 6.678, "c": 11.183}, "sites": [["Ru", "4a", 0, 0, 0.25], ["Cu", "4c", 0, 0, 0], ["Sn", "16l", 0.1594, 0.6594, 0.135]]}}, "notes_on_the_results": {"notes": ["No lower state came from starting with parallel or opposed spins."]}, "run_times": {"relaxation_and_ground_state": ["The learned potential PET-MAD, first guess at the structure, which DFT may not use (12 atoms): 9 s on 4 vCPUs (Intel Xeon).", "r²SCAN single point, 7 runs (12 atoms): from 12 s (128 k-points, light settings) to 27 s (128 k-points, spin-polarised, light settings) on 4 vCPUs (AMD EPYC), summing to 2.3 min.", "r²SCAN single point, 4 runs (24 atoms, 64 k-points, spin-polarised, light settings): 13 to 22 s each on 16 vCPUs (AMD EPYC), summing to 70 s.", "r²SCAN relaxation (12 atoms, 200 k-points, 5 steps): 11 s on 16 vCPUs (AMD EPYC).", "r²SCAN single point with band energies (12 atoms, 200 k-points, bands at 90 k-points): 13 s on 16 vCPUs (AMD EPYC).", "r²SCAN single point with density of states (12 atoms, 75 k-points, 600-point k-mesh for the density of states): 23 s on 4 vCPUs (AMD EPYC).", "r²SCAN+SOC single point with density of states (12 atoms, 75 k-points, 600-point k-mesh for the density of states): 21 s on 16 vCPUs (AMD EPYC).", "Together these used 42 vCPU-minutes."]}}